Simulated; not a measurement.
{"formula": "V2Pd8Cu", "space_group": "Immm", "property": "orbital make-up of the electronic states", "method": {"name": "r²SCAN, with Löwdin's projections of the states", "program": "our DFT code", "known_error": "In our tests on 61 crystals, our DFT code and VASP agreed within 0.05 eV on a centre and 1 point on a share nine times in ten, but another choice of orbitals often changes a share by 10 to 60% of itself, and typically moves a centre by 0.1 eV, or by 0.3 for an early metal's d and 0.7 for a metal's p."}, "notes": ["Our DFT code projects the states on free atoms' orbitals, made orthogonal by Löwdin's method, and our own script averages over energy, so counts and shares are approximate.", "A shell's centre is the mean energy of the middle 80% of its filled states, over all its element's atoms, and its marks are the means around their 10% and 90% points. Its count includes its share of the bonds, so a formally empty shell has one too.", "Energies are from the Fermi level, and states are counted down to −12 eV, or −17 for V 3d. A shell may have gaps between its marks, so its centre is a mean and needn't be a level. Weight in a distant band can pull a mark far out, and the centre too.", "Densities of states are of both spins, and are converged to about 5%, except beside narrow peaks and in dips. Those at the Fermi level are averaged over about 0.1 eV, so beside a steep edge they take in its tail.", "The rest of the states lies in shells that aren't named, such as most elements' outer s, or in no orbital, as between the atoms. Most metals' empty p shells aren't projected on, so their neighbours' counts and shares take in part of that weight.", "The remaining notes are on the crystal's structure and ground state.", "A non-collinear magnetic order, of which none was calculated, may be lower.", "r²SCAN can give a metal moments that are too large, or that the real one lacks, and can choose the wrong order."], "values": {"filled_shells": {"V 3d": {"electrons_per_atom": 3.7, "centre_eV": -2.39, "lower_mark_eV": -4.9, "upper_mark_eV": -0.3}, "Pd 4d": {"electrons_per_atom": 9.3, "centre_eV": -3.17, "lower_mark_eV": -5.0, "upper_mark_eV": -1.2}, "Cu 3d": {"electrons_per_atom": 9.8, "centre_eV": -2.3, "lower_mark_eV": -4.0, "upper_mark_eV": -1.2}}, "states_at_the_fermi_level_per_eV_per_atom": 0.52, "mean_states_per_eV_per_atom_in_ranges_from_the_fermi_level": {"−1.5 to 0 eV": 1.11, "−0.3 to 0 eV": 0.56, "0 to 0.3 eV": 0.82, "0 to 1.5 eV": 0.85}, "shares_at_the_fermi_level_percent": {"V 3d": 48, "Pd 4d": 35, "Cu 3d": 3, "the rest": 14}, "states_at_the_fermi_level_per_eV_per_atom_of_its_element": {"V 3d": 1.39, "Pd 4d": 0.25, "Cu 3d": 0.14}}, "structure": {"cell": {"a": 4.108, "b": 7.18, "c": 11}, "sites": [["V", "4i", 0, 0, 0.1999], ["Pd", "4g", 0, 0.1857, 0], ["Pd", "4j", 0.5, 0, 0.3571], ["Pd", "8l", 0, 0.2803, 0.3415], ["Cu", "2c", 0.5, 0.5, 0]], "relaxed_in": "r²SCAN", "starting_structure": "a calculated one from the Alexandria database"}, "ground_state": {"method": "r²SCAN", "program": "our DFT code", "energy_above_hull_meV_per_atom": 77, "magnetic_order": "antiferromagnetic"}, "notes_on_the_results": {"notes": ["Within 1.5 eV of the Fermi level the density of states, per eV and atom and averaged over about 0.1 eV, is highest (2.04) at −1.40 eV. Within 1.5 eV of the Fermi level it is lowest (0.51) at −0.05 eV."]}, "run_times": {"this_property": ["Our DFT code, r²SCAN single point with density of states (22 atoms, 180 k-points, 1,089-point k-mesh for the density of states, spin-polarised): 3.5 min on 16 vCPUs (Intel Xeon)."]}}